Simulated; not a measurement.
{"formula": "K2Ag(CO3)2", "space_group": "C2/m", "property": "magnetic ground state among collinear orders", "method": {"name": "r²SCAN", "program": "dft", "known_error": "On insulators without a U in our tests, it told rightly whether a magnet has a net moment or is an antiferromagnet in 124 of 135, missed measured ordered moments by 0.4 μB on average, and gave an order to 9 of 22 that really have none. Its competing phases and elements may have used any of our builds. Put on one zero, their energies agreed within 0.13 meV per atom in nine of ten, but about one magnetic run in fifty ended in another state."}, "notes": ["The moments are spins alone, and a site's is that within a sphere whose radius is about 0.4 of its atom's shortest bond.", "A label such as O2 counts that element's sites, in the structure's order."], "caution": "Some of these results are doubtful; see the notes after them.", "values": {"magnetic_order": "antiferromagnetic", "kind_of_order_is_decided_in_this_method": true, "net_moment_μB_per_formula_unit": 0.0, "site_moments_μB": {"Ag": [0.25, -0.25], "O2": [0.04, -0.04]}, "list_of_orders": [{"order": "the ground state's order (spins opposed in all of the Ag–Ag pairs at 5.10 Å and none at 6.29 Å)", "energy_meV_per_magnetic_atom": -7.4}, {"order": "spins opposed in all of the Ag–Ag pairs at 5.10 Å and all at 6.29 Å", "energy_meV_per_magnetic_atom": -5.8}, {"order": "no moments", "energy_meV_per_magnetic_atom": 0}]}, "structure": {"cell": {"a": 10.773, "b": 5.101, "c": 6.293, "beta": 114.6}, "sites": [["K", "4i", 0.1909, 0, 0.6905], ["Ag", "2a", 0, 0, 0], ["C", "4i", 0.4885, 0, 0.2296], ["O", "4i", 0.3611, 0, 0.1489], ["O", "8j", 0.061, 0.2846, 0.2764]], "relaxed_in": "r²SCAN", "starting_structure": "a calculated one from the Alexandria database"}, "ground_state": {"method": "r²SCAN", "program": "dft", "energy_above_hull_meV_per_atom": 0}, "notes_on_the_results": {"notes": ["By their coarse meshes of k-points, the list's energies can be several meV off.", "Spins are opposed in all of the Ag–Ag pairs at 5.10 Å and in half at 5.96 Å. The spins form alternating (110) layers, 4.5 Å apart.", "This is the lowest state found from eight collinear starts. The list's distances and energies, per Ag, are from rougher runs with fewer k-points, on the structure relaxed from parallel spins. With the two compared states relaxed and with the full k-points, this state lies 22 meV per Ag below the state without moments. In the list, the state at 0 is a metal.", "In r²SCAN, a gap as narrow as this crystal's is often half the real one, or less."]}}